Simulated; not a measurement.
{"formula": "Sr4GaMoO8", "space_group": "Cmmm", "property": "Bader charges", "method": {"name": "r²SCAN+U (U = 2.7 eV on Mo), with Bader's analysis of the density", "program": "our DFT code", "known_error": "In our tests on over 100 crystals, our DFT code's and VASP's mean charges of an element differed by 0.01 e in the median, and by about 0.3 e at most, in perchlorates, where our DFT code's match a calculation with all the electrons."}, "notes": ["Sites are numbered by element in the order of the structure's list, and are given only where an element's atoms differ by 0.05 e or more.", "A Bader charge is not an oxidation state: in a salt it's usually smaller, and in an alloy it also counts how the atoms share the space.", "Our own script averages the atoms' charges, and gives any maximum of the density on a bond between two like atoms of a non-metal or metalloid to those atoms.", "The remaining notes are on the crystal's structure and ground state.", "The gap in r²SCAN+U may be too narrow, but a U on Mo or W can also open a gap in a crystal that is really a metal.", "r²SCAN+U can choose the wrong magnetic order, or give one to a crystal that really has none.", "A U can give moments to a compound with one d electron that really has none, as it does the metal SrVO₃, and VO₂, whose ions really pair."], "structure": {"cell": {"a": 5.487, "b": 12.633, "c": 5.554}, "sites": [["Sr", "4i", 0, 0.3515, 0], ["Sr", "4j", 0, 0.1452, 0.5], ["Ga", "2a", 0, 0, 0], ["Mo", "2c", 0.5, 0, 0.5], ["O", "4i", 0, 0.1579, 0], ["O", "4j", 0, 0.3391, 0.5], ["O", "8o", 0.2549, 0, 0.2508]], "relaxed_in": "r²SCAN+U (U = 2.7 eV on Mo)", "starting_structure": "a guess, made by putting other elements into another crystal's structure, and relaxing or resizing it with learned potentials"}, "values": {"mean_charges_e": {"Sr": 1.59, "Ga": 2.0, "Mo": 2.61, "O": -1.37}, "charges_of_unlike_sites_e": {"O1": -1.46, "O2": -1.39, "O3": -1.32}, "mean_basin_volumes_Å3": {"Sr": 16.4, "Ga": 6.8, "Mo": 8.9, "O": 13.9}}, "ground_state": {"method": "r²SCAN+U", "program": "our DFT code", "energy_above_hull_meV_per_atom": 0, "magnetic_order": "antiferromagnetic"}, "run_times": {"this_property": ["Our DFT code, r²SCAN+U single point with Bader charges (28 atoms, 135 k-points, spin-polarised): 34 s on 16 vCPUs (AMD EPYC)."]}}